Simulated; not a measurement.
{"formula": "Eu(BF4)2", "space_group": "C2/m", "property": "orbital make-up of the electronic states", "method": {"name": "r²SCAN, with Löwdin's projections of the states", "program": "our DFT code", "known_error": "In our tests on 61 crystals, our DFT code and VASP agreed within 0.05 eV on a centre and 1 point on a share nine times in ten, but another choice of orbitals often changes a share by 10 to 60% of itself, and typically moves a centre by 0.1 eV, or by 0.3 for an early metal's d and 0.7 for a metal's p."}, "notes": ["Our DFT code projects the states on free atoms' orbitals, made orthogonal by Löwdin's method, and our own script averages over energy, so counts and shares are approximate.", "A shell's centre is the mean energy of the middle 80% of its filled states, over all its element's atoms, and its marks are the means around their 10% and 90% points. Its count includes its share of the bonds, so a formally empty shell has one too.", "Energies are from the valence-band top, and states are counted down to −12 eV. A shell may have gaps between its marks, so its centre is a mean and needn't be a level. Weight in a distant band can pull a mark far out, and the centre too.", "The shares of the highest filled and the lowest empty state are means over any states that are degenerate with them. Those within 0.3 eV can differ, since a flatter band nearby can outweigh that state.", "The rest of the states lies in shells that aren't named, such as most elements' outer s, or in no orbital, as between the atoms. At the lowest empty state it is so large that the named shells are a poor description. Most metals' empty p shells aren't projected on, so their neighbours' counts and shares take in part of that weight.", "The d shell of Eu is wide enough to take in part of the neighbours' states, so its weight in the filled states can be too high.", "These states are calculated without spin–orbit coupling, which would split Eu 4f.", "The remaining notes are on the crystal's structure and ground state.", "r²SCAN can make the volume of a compound of divalent Eu 5% too small.", "Going by its formulas, the lowest mixture of competing phases holds more trivalent Eu than the crystal does. r²SCAN binds that ion too weakly, and so puts the crystal too low against that mixture, by up to about 20 meV per atom.", "r²SCAN puts europium's filled 4f states too high, so the real gap may be much wider than r²SCAN's.", "r²SCAN can choose the wrong magnetic order, or give one to a crystal that really has none."], "caution": "Some of these results are doubtful; see the notes after them.", "values": {"filled_shells": {"Eu 5d": {"electrons_per_atom": 0.5, "centre_eV": -9.04, "lower_mark_eV": -11.0, "upper_mark_eV": -7.3}, "Eu 4f": {"electrons_per_atom": 7.0, "centre_eV": -0.06, "lower_mark_eV": -0.1, "upper_mark_eV": 0.0}, "B 2p": {"electrons_per_atom": 0.8, "centre_eV": -10.74, "lower_mark_eV": -11.1, "upper_mark_eV": -9.9}, "F 2p": {"electrons_per_atom": 5.1, "centre_eV": -8.2, "lower_mark_eV": -10.8, "upper_mark_eV": -6.7}}, "shares_within_0.3_eV_of_the_valence_band_top_percent": {"Eu 4f": 99}, "shares_within_0.3_eV_of_the_conduction_band_bottom_percent": {"Eu 5d": 58, "F 2p": 4, "B 2p": 2, "the rest": 37}, "shares_of_the_highest_filled_state_percent": {"Eu 4f": 99, "F 2p": 1}, "shares_of_the_lowest_empty_state_percent": {"Eu 5d": 45, "F 2p": 2, "B 2p": 1, "the rest": 51}, "other_spins_edge_below_the_valence_band_top_eV": 6.51, "other_spins_edge_above_the_conduction_band_bottom_eV": 0.6, "top_and_bottom_have_opposite_spins": false}, "structure": {"cell": {"a": 11.954, "b": 4.895, "c": 4.647, "beta": 111.43}, "sites": [["Eu", "2a", 0, 0, 0], ["B", "4i", 0.347, 0, 0.3979], ["F", "4i", 0.2227, 0, 0.3151], ["F", "4i", 0.403, 0, 0.7241], ["F", "8j", 0.1165, 0.2658, 0.716]], "relaxed_in": "r²SCAN", "starting_structure": "a calculated one, made by putting other elements into a structure from the Materials Project or the Crystallography Open Database and relaxing it with the learned potential PET-OMat"}, "ground_state": {"method": "r²SCAN", "program": "our DFT code", "energy_above_hull_meV_per_atom": 0, "magnetic_order": "ferromagnetic", "kind_of_order_is_decided_in_this_method": false}, "notes_on_the_results": {"notes": ["What a shell has below the lowest energy that is counted, as in the 2s bands of N, O and F, is left out, so its count can be short. That limit may run through a band here, so the marks and centres of B 2p and F 2p may depend on it.", "The remaining notes are on the crystal's structure and ground state.", "The magnetic order is undecided, since the lowest states are too close to rank with confidence.", "The gap depends on the order: in r²SCAN and on the same k-points, another state, with opposed spins and no net moment, has a gap that is 0.14 eV wider."]}, "run_times": {"this_property": ["Our DFT code, r²SCAN single point with density of states (11 atoms, 6×6×6 k-mesh, 13×13×13 k-mesh for the density of states, spin-polarised): 71 s on 16 vCPUs (Intel Xeon)."]}}